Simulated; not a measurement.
{"defect": "interstitial O", "place": "2.7 Å into the amorphous Al₂O₃ from interface 2, bixbyite In₂O₃(001) over amorphous Al₂O₃", "stack": "amorphous Al₂O₃ on bixbyite In₂O₃(001)", "series": ["interstitial O in a stack of amorphous Al₂O₃ on bixbyite In₂O₃(001), by its depth at interface 2, bixbyite In₂O₃(001) over amorphous Al₂O₃"], "model": "The clean cell has 230 atoms and is 10.2 × 10.2 Å in the plane. It repeats 15 Å of bixbyite In₂O₃ and 12 Å of amorphous Al₂O₃, with no vacuum. The periodic stack has 15 Å of bixbyite In₂O₃(001), at its own lattice, and 12 Å of amorphous Al₂O₃, with two abrupt interfaces and no hydrogen. The glass was melted and quenched between the crystal's faces, with springs to keep the crystal whole, on the learned potential NEP89, and then annealed on the learned potential PET-MAD, while a restraint kept the layers from polarising along the normal. This one was chosen from 8 that r²SCAN relaxed, by their energies, gaps, built-in fields and odd coordinations. r²SCAN aged it by keeping whichever of 140 local disturbances lowered it, and relaxed its atoms and its period. It is one model of many possible local structures. The disorder of so small a cell leaves a built-in field of about 0.5 V/nm in the film, in HSE06, which shifts its levels with depth.", "method": "Plane-wave PAW DFT in our DFT code, with waves that fade out about a cutoff of 510 eV and end at 561, the one k-point (¼, ¼, ¼) and 0.01 eV of Gaussian smearing. The meta-GGA r²SCAN and the screened hybrid HSE06 each relaxed all the atoms, at a fixed lattice. The learned potential PET-MAD, which knows no charge, relaxed 76 starts near this site and proposed 32 forms. Rough neutral single points, and then the relaxed states' orbitals, suggested which charges could be stable with the Fermi level between about 0.1 and 4.2 eV on HSE06's scale below. No charge past ±4 was tried, nor past ±2 in a cell that differs from the clean one only by an O atom or an added H. r²SCAN relaxed the likeliest forms, and some that were built by rule, with the charge +2, +1, 0, −1 or −2. In each charge that it held, it also relaxed any new form among the lowest two that another learned potential found from those forms and 32 or more distortions. That search had two rounds, whose starts and forms are counted together, repeats included. The second had more and other distortions, and handed up to twice as many forms to r²SCAN. HSE06 relaxed the lowest of them and further starts, with the charge +2, +1, 0, −1 or −2. Each charge's lowest state was then solved again, in every functional, with a free spin and a search for lower electronic states. A charge counts only if it stays at the defect. Its periodic images are removed by this study's own solution of Komsa and Pasquarello's model, with a Gaussian charge and a fitted dipole between layers of calculated permittivity, lined up at the far atoms. As a check, HSE06 relaxed each state again in a cell of twice the area, without that search. A layer's band edges are calculated apart, in the same functional on a k-mesh, and lined up by the potential at its inner atoms. They are the bulk material's, and lack a thin layer's confinement, though a monolayer's are those of the lone sheet. A crystal's have r²SCAN's shift from spin–orbit coupling, which nothing else has, and a glass's lie in the tails of its bands. No energy has vibrations or temperature.", "known_errors": "Against 10 measured levels of dangling bonds at Si and SiC under SiO₂, HSE06 was 0.58 eV off on average (28% of the gap). That failed our check, as it did no better between like cases than predicting no change. On Si its +1/0 levels were on average 0.31 eV too low (28%), and its 0/−1 levels 0.13 eV too high (12%). On SiC those of a C adatom over a second-layer C, which may not be the measured centre, were 2.01 eV too high (62%). Against 46 measured levels of main-group defects in bulk crystals, placed in the middle of such stacks' channels, HSE06 gave a value for 43, and was 0.13 eV off on average (7% of the gap). That missed our marks, but beat predicting no change between like cases. Against 24 measured levels of transition metals placed likewise, HSE06 was 0.18 eV off on average (13% of the gap). That passed our check. Against 9 measured levels in insulators, which are less surely assigned, HSE06 gave a value for 7, and was 0.54 eV off on average (8% of the insulator's calculated gap), mostly too low. That missed our marks, but beat predicting no change between like cases. Against 36 measured valence offsets at insulators, HSE06 was 0.73 eV off on average (36% of their size), mostly too low. That missed our marks, but beat predicting no change between like cases. HSE06's isotropic hyperfine couplings were a median of 22% from 9 measured ones. That missed our marks, but beat predicting no change between like cases. A 4×4 k-mesh moved r²SCAN's formation energies of seven defects by up to 0.03 eV (about 1%) in a stack on Si that is 12 Å wide, and a Si vacancy's by 0.18 eV (about 5%) in one of 11 Å. The search for forms had one round unless the method says two, and it can miss a lower one, above all in a glass. After one round, a harder search put some charge over 0.1 eV lower in r²SCAN in 18 of 70 random defects, by 0.55 eV on average (19% of those formation energies) and up to 1.3. After two, a third round did so in 8 of 50 others, by 0.47 eV on average (23% of those formation energies) and up to 1.0. A state with fewer than two unpaired electrons had our DFT code's light search for lower electronic states, and its standard one lowered none of 180 such states. In 139 defects, VASP's r²SCAN levels on the same structures differed by 0.02 eV on average (0.8% of the first layer's HSE06 gap).", "notes": ["In HSE06's charge −1 and −2 the added atom has displaced one of the stack's own, which leaves O186 as the interstitial. ", "A cell of twice the area moves HSE06's energy of charge +2 by +0.19 eV and −2 by +0.18 eV, so the values aren't converged to better than that.", "The defect may have further levels in its own layer's wider gap, since a charge whose orbital lies in the bands of bixbyite In₂O₃ can't be kept on it here.", "A level within about 1 eV of an edge of amorphous Al₂O₃ may be that of a carrier which the glass traps by itself, beside the defect.", "In charge +2 it lies 0.4 Å into the amorphous Al₂O₃ from interface 2, bixbyite In₂O₃(001) over amorphous Al₂O₃.", "In charge +1 it lies 0.4 Å into the amorphous Al₂O₃ from interface 2, bixbyite In₂O₃(001) over amorphous Al₂O₃.", "In charge −1 it lies 4.5 Å into the amorphous Al₂O₃ from interface 2, bixbyite In₂O₃(001) over amorphous Al₂O₃.", "In charge −2 it lies 4.9 Å into the amorphous Al₂O₃ from interface 2, bixbyite In₂O₃(001) over amorphous Al₂O₃.", "In HSE06 the valence band of amorphous Al₂O₃ reaches into the gap of bixbyite In₂O₃, to 0.35 eV, so a level or a Fermi level under that lies in that band.", "At a level outside the gap of bixbyite In₂O₃, one of the two charges would in time give its carrier to those bands. It stays at the defect here, since this thin cell's gap is wider or its own atoms hold it."], "conventions": "Edges, levels and orbitals count from each functional's own valence edge of bixbyite In₂O₃, where that layer comes nearest to the defect. A formation energy has the Fermi level there, and exchanges atoms with O₂ molecules. Atoms keep their numbers in the clean stack. The near atoms' places count from the defect's centre, with z across the layers. Each is at its periodic image nearest that, so a bond may cross the cell's edge. An IAO charge is an atom's charge in our DFT code's intrinsic atomic orbitals. A distortion includes any shift of whole layers against each other, which so small a cell can exaggerate.", "band_edges_eV": {"HSE06": {"bixbyite In₂O₃": {"valence": 0.0, "conduction": 2.6}, "amorphous Al₂O₃": {"valence": 0.35, "conduction": 5.79}}, "HISS": {"bixbyite In₂O₃": {"valence": 0.0, "conduction": 3.55}, "amorphous Al₂O₃": {"valence": 0.28, "conduction": 6.79}}, "TASK": {"bixbyite In₂O₃": {"valence": 0.0, "conduction": 2.67}, "amorphous Al₂O₃": {"valence": 0.42, "conduction": 6.53}}, "r²SCAN": {"bixbyite In₂O₃": {"valence": 0.0, "conduction": 1.67}, "amorphous Al₂O₃": {"valence": 0.45, "conduction": 4.82}}, "G₀W₀ from HSE06, in the bulk crystal, on HSE06's scale, with no like correction to the defect's levels": {"known_error": "G₀W₀'s edges aren't shown to be better than the hybrids'. It has no vertex terms or vibrations, its gap of Si is 1.41 eV, or 26% over the 1.12 measured at room temperature, and a start from r²SCAN made seven crystals' gaps 6 to 15% narrower.", "bixbyite In₂O₃": {"valence": -0.86, "conduction": 2.54}}}, "lowest held charges as the Fermi level rises through the gap of bixbyite In₂O₃": {"HSE06": ["+2 (with carriers in a trap beside the site)", "0"], "HISS": ["+2 (with carriers in a trap beside the site)", "0", "−2"], "TASK": ["+2 (with carriers in a trap beside the site)", "0", "−1", "−2"], "r²SCAN": ["+2 (with carriers in a trap beside the site)", "0"]}, "U = E(q+1) + E(q−1) − 2E(q), in eV, by q": {"−1": {"HSE06": -0.22, "HISS": -0.34, "TASK": 0.09, "r²SCAN": 0.13}}, "to_add_to_HSE06's_formation_energies_eV": {"with O from amorphous Al₂O₃ that is in equilibrium with the element Al": 5.0}, "agreement_of_the_functionals": {"formation_energies_of_one_sign": "4 of 5"}, "run_times": ["r²SCAN relaxation in our DFT code (230 atoms): 73 s on 16 vCPUs (AMD EPYC).", "search of the defect's forms with the learned potential PET-MAD, 2 runs (231 atoms): 293 to 338 s each on 16 vCPUs (Intel Xeon).", "r²SCAN single point with a search for lower states in our DFT code (230 atoms): 100 s on 16 vCPUs (AMD EPYC).", "r²SCAN rough single points on the proposed forms in our DFT code, 7 runs (231 atoms): 110 to 154 s each on 16 vCPUs (AMD EPYC 9755, Intel Xeon 6975P-C, Intel Xeon Platinum 8488C).", "r²SCAN relaxation in our DFT code, 42 runs (230 to 231 atoms): 10 to 40 s each on one H100.", "relaxations with a learned potential, and not DFT, 8 runs (231 atoms): 11 to 23 s each on one shared H100.", "r²SCAN single point with a search for lower states in our DFT code, 5 runs (231 atoms): 10 to 13 s each on one H100.", "HSE06 relaxation in our DFT code (230 atoms): 186 s on 16 vCPUs (AMD EPYC).", "HSE06 single point with a search for lower states in our DFT code (230 atoms): 371 s on 32 vCPUs (AMD EPYC).", "HSE06 relaxation in our DFT code, 13 runs (231 to 461 atoms): 13 to 77 s each on one H100.", "HSE06 single point with a search for lower states in our DFT code, 8 runs (231 atoms): 28 to 194 s each on one H100.", "HISS single point with a search for lower states in our DFT code, 5 runs (231 atoms): 43 to 53 s each on one H100.", "HISS single point with a search for lower states in our DFT code (230 atoms): 462 s on 32 vCPUs (AMD EPYC).", "TASK single point with a search for lower states in our DFT code, 5 runs (231 atoms): 11 to 12 s each on one H100.", "TASK single point with a search for lower states in our DFT code (230 atoms): 94 s on 16 vCPUs (AMD EPYC).", "HSE06 relaxation in our DFT code (460 atoms): 26 s on one H200."]}